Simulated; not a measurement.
{"formula": "La3BeAlS7", "space_group": "P6_3", "property": "point defect", "of": {"defect": "Be on Al's site"}, "method": {"name": "r²SCAN supercell at one k-point, searched from several starting structures in PBEsol, corrected for its size, and set against HSE06's band edges", "program": "VASP 6.6.1, with our DFT code for the band edges and the permittivity, and pydefect 0.10.1 for the correction", "known_error": "This sort of defect wasn't checked systematically, but donors' levels deeper than 0.1 eV were 0.4 eV from measured ones on average, and anion vacancies' 0.6 eV, and localised holes were up to 0.8 eV too deep; formation energies were 0.5 eV off for Schottky and Frenkel pairs, nearly all in halides, and a like calculation of neutral oxygen vacancies was 0.8 eV off."}, "notes": ["Charges from +1 to −1 were calculated, in a supercell of 48 atoms whose images lie 10.2 Å apart. There, at one mean-value k-point, away from Γ, VASP relaxed nine defect structures with PBEsol, and then, with r²SCAN, the best at each charge that the defect held. A relaxation stops, often at its first step in the second functional, once it is predicted to gain under 4 meV more in the first or 8 meV in the second, and that gain is counted. One that runs out of steps may have up to 50 meV left. The size correction (after Kumagai and Oba) uses a static permittivity of 16.6 to 19.7 by axis.", "The remaining notes are on the crystal's structure and ground state.", "The gap in r²SCAN is typically 20 to 30% too narrow, by our tests."], "caution": "Some of these results are doubtful; see the notes after them.", "structure": {"cell": {"a": 10.198, "c": 5.989}, "sites": [["La", "6c", 0.1411, 0.3916, 0], ["Be", "2b", "1/3", "2/3", 0.4126], ["Al", "2a", 0, 0, 0.2956], ["S", "2b", "1/3", "2/3", 0.7633], ["S", "6c", 0.0785, 0.2153, 0.5527], ["S", "6c", 0.1125, 0.5925, 0.2845]], "relaxed_in": "r²SCAN", "starting_structure": "a calculated one from the Materials Project"}, "values": {"host_band_gap_eV": 3.01, "stable_charges": [1, 0, -1], "transition_levels": [{"charges": "+1/0", "above_valence_band_eV": 0.12, "below_conduction_band_eV": 2.89}, {"charges": "0/-1", "above_valence_band_eV": 0.25, "below_conduction_band_eV": 2.76}], "formation_energy_with_fermi_level_at_valence_band_top_eV": {"+1": 1.32, "0": 1.45, "-1": 1.69}, "formation_energy_with_fermi_level_in_mid_gap_eV": 0.19, "growth_for_these_energies": {"favours_the_defect": "most", "chemical_potentials_from_elements_at_0_K_eV": {"Be": -2.12, "Al": -2.98}, "in_equilibrium_with": ["the phases into which the crystal would decompose, in its place", "solid BeS from the Materials Project", "solid La₂S₃ from the Materials Project", "solid La₉Al₅S₂₁ from the Materials Project", "solid La₁₀S₁₉ from the Materials Project"]}, "opposite_growth": {"chemical_potentials_from_elements_at_0_K_eV": {"Be": -0.14, "Al": 0.0}, "in_equilibrium_with": ["the phases into which the crystal would decompose, in its place", "elemental Al", "solid BeS from the Materials Project", "solid La₂S₃ from the Materials Project", "solid La₉Al₅S₂₁ from the Materials Project"], "adds_to_formation_energy_eV": 0.99}, "unpaired_electrons": {"+1": 0, "0": 1, "-1": 0}}, "ground_state": {"method": "r²SCAN", "program": "our DFT code", "energy_above_hull_meV_per_atom": 66, "magnetic_order": "none"}, "notes_on_the_results": {"notes": ["Aligned by the mean electrostatic potential, HSE06's valence-band top lies 0.34 eV below r²SCAN's, and its conduction-band bottom 0.14 eV above r²SCAN's, whose gap is 2.53 eV with the supercell's settings. Unless it is said below, a deep level stays put while those edges move, so its depth changes by that edge's shift.", "At the level (0/−1) the hole is localised on a single S (one with 1 Be and 3 La neighbours), though it is at the point of spreading. Its energy is taken from the orbital that it empties, in the distorted cell with that orbital filled, since r²SCAN would spread it out, and moves with the valence-band top from r²SCAN to HSE06. In our tests holes that spread this far over their neighbours came out 0.2 to 0.3 eV too deep in a cell of the usual size. So this acceptor may really be shallow.", "At a charge of −1, it has 3 S at 2.12 to 2.18 Å and 1 Al at 2.57 Å, where Al had 6 S at 2.41 to 2.46 Å (of which 3 S are now 2.78 to 3.02 Å away), and lies 0.5 Å off the site. At a charge of +1, it has 4 S at 2.09 to 2.13 Å, where Al had 6 S at 2.41 to 2.46 Å (of which 2 S are now 3.16 to 3.30 Å away), and lies 0.8 Å off the site, and one S atom has moved 1.4 Å towards the defect's site, and two S have formed a bond of 2.11 Å. At a charge of 0 the defect has the localised hole. 44% of its orbital is on one S, with 16% in all on two more S nearby. The first S's bond to Be, of 2.12 Å, lengthens by 0.19 Å, and its 3 bonds to La, of 2.80 to 3.01 Å, lengthen by between 0.06 and 0.20 Å. Farther out, one S at 4.65 Å moves most, by 0.36 Å.", "These energies put the crystal 65 meV per atom above its competing phases of other formulas, so it is taken as level with them, which narrows the chemical potentials' range or fixes them.", "The following capture's numbers are only for information, and aren't settled, since the carrier is loosely trapped, and in GaN such a one's emission came out 0.8 eV too low. At a charge of 0 the defect can capture an electron from the conduction-band bottom, which frees 2.76 eV. The atoms then move, by 4.8 amu^½ Å in mass-weighted distance, and give 0.50 eV to phonons, so the emission peaks at 2.26 eV. Of that relaxation, 0.18 eV is the correction for the cell's size, mostly for the ions' polarisation beyond it. The motion and its forces are only those within the cell. By the forces that set off that motion, the phonons' mean energy is 38 meV, and so the Huang–Rhys factor is 13. That makes the band 0.33 eV wide at half its height in the cold, and 0.41 eV at 300 K. The two states' parabolas cross 2.5 eV up, which is the classical barrier to capture without light. Any error in HSE06's gap passes into these energies.", "Much of the conduction-band bottom lies on La, whose 4f levels r²SCAN misplaces, so the defect's levels are less sure than usual.", "With the Fermi level less than 1.32 eV below the conduction-band bottom its energy is below zero, so it would form until it had pushed the Fermi level back. No growth is in equilibrium with so unstable a crystal. Its own atoms' chemical potentials are on average 0.07 eV higher than those that are used, and one element's may be many times that, which would shift the formation energies, but not the levels.", "The charge 0 is stable by only 0.06 eV, which is within this method's error, so it may not be stable at all. This Be has no valence electron left to give once the defect's charge is −1, so at +1 the further holes are on the host's atoms. Only the nearest neighbours are listed, so longer bonds may be left out. HSE06 often makes so wide a gap too narrow, by a few tenths of an eV or, in the widest, by over 2 eV, so levels may lie further from one edge or both than is given, and one just inside the true gap may be missed. The edges' error also passes into the formation energies of charged states, and of those with a shallow or localised carrier.", "The remaining notes are on the crystal's structure and ground state.", "The crystal lies 66 meV per atom above another structure of this formula, one from the Materials Project in space group P6_3 too but with its atoms arranged differently."]}, "run_times": {"this_property": ["Our DFT code, r²SCAN single point (24 atoms, 36 k-points): 31 s on 4 vCPUs (Intel Xeon).", "Our DFT code, HSE06 single point with band energies (24 atoms, 36 k-points, bands at 2 k-points): 1.7 min on 32 vCPUs (AMD EPYC).", "Our DFT code, r²SCAN single point with band energies (24 atoms, 45 k-points, bands at 4 k-points): 39 s on 4 vCPUs (Intel Xeon).", "Our DFT code, r²SCAN DFPT Γ-point phonons, permittivity and Born charges with their ground state (24 atoms, 45 k-points, further k-points of its own for the field's response): 2.8 min on 16 vCPUs (Intel Xeon).", "pydefect, finite-size charge corrections, 17 runs: 1 to 2 s each on 4 vCPUs (AMD EPYC), summing to 33 s.", "Its runs, timed or not, include those on the perfect crystal, and any on an element, but not those behind its hull of competing phases."]}}